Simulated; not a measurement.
{"formula": "MgS", "space_group": "R3m", "property": "elastic stiffness", "method": {"name": "r²SCAN, from the stresses under strains of about 1% with the atoms relaxed, at 0 K", "program": "dft", "known_error": "In our tests of r²SCAN on semiconductors and insulators without moments, the bulk modulus was typically 6% from the measured one (167 crystals), and the shear modulus 4%, mostly too high (57)."}, "notes": ["The constants are the independent ones, in Voigt's notation, with x along a and y in the plane of a and b.", "The first three moduli are a polycrystal's, as Hill's means of Reuss's and Voigt's bounds, and they give the sound speeds and the Debye temperature. The hydrostatic bulk modulus is a single crystal's, in the limit of zero pressure. The minimum conductivity is Cahill's estimate of what vibrations alone would carry in the same solid fully disordered, at high temperature, and isn't the crystal's.", "An elastically stable crystal can still have unstable vibrations.", "The remaining notes are on the crystal's structure and ground state.", "The gap in r²SCAN is typically 20 to 30% too narrow, by our tests."], "structure": {"cell": {"a": 4.015, "c": 39.012}, "sites": [["Mg", "3a", 0, 0, 0], ["Mg", "3a", 0, 0, 0.1662], ["Mg", "3a", 0, 0, 0.4164], ["Mg", "3a", 0, 0, 0.5831], ["S", "3a", 0, 0, 0.1033], ["S", "3a", 0, 0, 0.3536], ["S", "3a", 0, 0, 0.5201], ["S", "3a", 0, 0, 0.937]], "relaxed_in": "r²SCAN", "starting_structure": "a calculated one from the Alexandria database"}, "values": {"bulk_modulus_GPa": 59.8, "shear_modulus_GPa": 21.2, "young_modulus_GPa": 56.8, "poisson_ratio": 0.34, "elastically_stable": true, "elastic_constants_GPa": {"C11": 92.0, "C12": 48.7, "C13": 40.4, "C33": 95.9, "C44": 19.0, "C14": -5.1}, "density_g_per_cm3": 2.06, "hydrostatic_bulk_modulus_GPa": 59.8, "bulk_modulus_bounds_GPa": [59.8, 59.8], "shear_modulus_bounds_GPa": [20.3, 22.0], "universal_anisotropy_index": 0.4, "bulk_over_shear_modulus": 2.83, "young_moduli_along_x_y_z_GPa": [58.8, 58.8, 72.7], "linear_compressibilities_along_x_y_z_per_TPa": [5.43, 5.43, 5.86], "longitudinal_sound_speed_km_per_s": 6.53, "transverse_sound_speed_km_per_s": 3.2, "mean_sound_speed_km_per_s": 3.6, "debye_temperature_K": 378, "minimum_lattice_thermal_conductivity_W_per_m_K": 0.9}, "measured": ["Measured on MgS (Fm-3m): bulk modulus 78.9 GPa.", "Measured on MgS (Fm-3m): bulk modulus 78.9 GPa (powder, high-pressure equation of state).", "Measured on MgS (cubic, Fm-3m): density 2.68 g/cm³ (298 K).", "Measured on MgS (Fm-3m): density 2.68 g/cm³ (pycnometry)."], "ground_state": {"method": "r²SCAN", "program": "dft", "energy_above_hull_meV_per_atom": 27, "magnetic_order": "none"}, "notes_on_the_results": {"notes": ["The remaining notes are on the crystal's structure and ground state.", "The crystal lies 27 meV per atom above another structure of this formula, a measured one (COD 9008672) in space group Fm-3m."]}, "run_times": {"this_property": ["r²SCAN relaxation in a fixed cell for the elastic constants, 4 runs (8 atoms, 98 k-points): from 9 s (3 steps) to 10 s (4 steps) on 16 vCPUs (AMD EPYC), summing to 39 s.", "r²SCAN relaxation in a fixed cell for the elastic constants (8 atoms, 98 k-points, 1 step): 7 s on 4 vCPUs (AMD EPYC).", "Together these used 11 vCPU-minutes."]}}